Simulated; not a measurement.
{"formula": "Sc2Co2Ge", "space_group": "Immm", "property": "electric field gradients and quadrupole couplings", "method": {"name": "r²SCAN", "program": "dft", "known_error": "In our tests on 74 crystals, none a known magnet or with a U, 83 quadrupole couplings lay typically 10% from the measured ones, but small ones can be far off, and in four salts with nearly degenerate d orbitals Fe's Mössbauer splittings were mostly 1.6 to 3 times too large."}, "notes": ["The gradients are for atoms at rest. Vzz is the tensor's principal value of largest size. A coupling is the size of eQVzz/h, for the isotope's tabulated quadrupole moment Q (Stone, IAEA, INDC(NDS)-0833, 2021).", "The gradients are those of the magnetic state, whose order, uneven filling of the orbitals or slight distortion can give a site a gradient or an asymmetry that the structure's symmetry forbids. Where it makes a site's atoms differ, the largest is given. An NQR line leaves out the hyperfine field of that order, which would split it.", "The remaining notes are on the crystal's structure and ground state.", "r²SCAN puts the magnetic metals Cr, Fe and Co too low in energy beside many of their compounds, so one that has been made can seem unstable, most of all where that element is among its competing phases.", "r²SCAN can give a metal moments that are too large, or that the real one lacks, and can choose the wrong order."], "caution": "Some of these results are doubtful; see the notes after them.", "values": {"sites": {"Sc": {"Vzz_1e21_V_per_m2": -2.46, "asymmetry": 0.89, "Vzz_axis": "along c", "isotope": "45Sc", "quadrupole_coupling_size_MHz": 13.1, "highest_NQR_line_MHz": 2.56}, "Co": {"Vzz_1e21_V_per_m2": -1.52, "asymmetry": 0.37, "isotope": "59Co", "quadrupole_coupling_size_MHz": 15.4, "highest_NQR_line_MHz": 3.26}, "Ge": {"Vzz_1e21_V_per_m2": -8.55, "asymmetry": 0.99, "isotope": "73Ge", "quadrupole_coupling_size_MHz": 40.5, "highest_NQR_line_MHz": 6.19}}}, "structure": {"cell": {"a": 3.972, "b": 5.045, "c": 7.857}, "sites": [["Sc", "4i", 0, 0, 0.2961], ["Co", "4g", 0, 0.2799, 0], ["Ge", "2b", 0, 0.5, 0.5]], "relaxed_in": "r²SCAN", "starting_structure": "a calculated one from the Alexandria database"}, "ground_state": {"method": "r²SCAN", "program": "dft", "energy_above_hull_meV_per_atom": 100, "magnetic_order": "ferromagnetic"}, "notes_on_the_results": {"notes": ["At Co and Ge, a coarser mesh of k-points may change the gradient by up to a quarter, or by 0.04 × 10²¹ V/m² where it is small.", "Where the asymmetry is near 1, Vzz's sign and axis say little."]}, "run_times": {"this_property": ["r²SCAN single point with electric field gradients, 2 runs (5 atoms, spin-polarised): 46 s (2,560 k-points) and 1.9 min (6,144 k-points) on 16 vCPUs (Intel Xeon)."]}}